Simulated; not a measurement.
{"formula": "C2H10Ce2F10N2", "space_group": "C2/c", "property": "orbital make-up of the electronic states", "method": {"name": "r²SCAN+rVV10, with Löwdin's projections of the states", "program": "our DFT code", "known_error": "In our tests on 61 crystals, our DFT code and VASP agreed within 0.05 eV on a centre and 1 point on a share nine times in ten, but another choice of orbitals often changes a share by 10 to 60% of itself, and typically moves a centre by 0.1 eV, or by 0.3 for an early metal's d and 0.7 for a metal's p."}, "notes": ["Our DFT code projects the states on free atoms' orbitals, made orthogonal by Löwdin's method, and our own script averages over energy, so counts and shares are approximate.", "A shell's centre is the mean energy of the middle 80% of its filled states, over all its element's atoms, and its marks are the means around their 10% and 90% points. Its count includes its share of the bonds, so a formally empty shell has one too.", "What a shell has below the lowest energy that is counted, as in the 2s bands of N, O and F, is left out, so its count can be short.", "Energies are from the valence-band top, and states are counted down to −12 eV. A shell may have gaps between its marks, so its centre is a mean and needn't be a level. Weight in a distant band can pull a mark far out, and the centre too.", "The shares of the highest filled and the lowest empty state are means over any states that are degenerate with them. Those within 0.3 eV can differ, since a flatter band nearby can outweigh that state.", "The rest of the states lies in shells that aren't named, such as most elements' outer s, or in no orbital, as between the atoms. Most metals' empty p shells aren't projected on, so their neighbours' counts and shares take in part of that weight.", "The d shell of Ce is wide enough to take in part of the neighbours' states, so its weight in the filled states can be too high.", "These states are calculated without spin–orbit coupling, which would split Ce 4f.", "The remaining notes are on the crystal's structure and ground state.", "The gap in r²SCAN+rVV10 is typically 20 to 30% too narrow, by our tests."], "values": {"filled_shells": {"N 2p": {"electrons_per_atom": 4.1, "centre_eV": -5.25, "lower_mark_eV": -7.8, "upper_mark_eV": -1.8}, "H 1s": {"electrons_per_atom": 0.6, "centre_eV": -4.65, "lower_mark_eV": -9.6, "upper_mark_eV": -0.9}, "Ce 5d": {"electrons_per_atom": 1.1, "centre_eV": -2.41, "lower_mark_eV": -3.1, "upper_mark_eV": -1.3}, "Ce 4f": {"electrons_per_atom": 0.7, "centre_eV": -1.35, "lower_mark_eV": -2.3, "upper_mark_eV": -0.5}, "C 2p": {"electrons_per_atom": 3.0, "centre_eV": -3.27, "lower_mark_eV": -7.2, "upper_mark_eV": -0.7}, "F 2p": {"electrons_per_atom": 5.5, "centre_eV": -1.27, "lower_mark_eV": -2.7, "upper_mark_eV": -0.2}}, "shares_within_0.3_eV_of_the_valence_band_top_percent": {"F 2p": 91, "C 2p": 3, "H 1s": 2, "N 2p": 1, "Ce 4f": 1, "the rest": 2}, "shares_within_0.3_eV_of_the_conduction_band_bottom_percent": {"Ce 4f": 95, "F 2p": 4, "the rest": 1}, "shares_of_the_highest_filled_state_percent": {"F 2p": 78, "C 2p": 8, "H 1s": 7, "N 2p": 4, "Ce 4f": 1, "the rest": 2}, "shares_of_the_lowest_empty_state_percent": {"Ce 4f": 99, "F 2p": 1}}, "structure": {"cell": {"a": 15.71, "b": 7.046, "c": 8.674, "beta": 90.84}, "sites": [["N", "8f", 0.0449, 0.2456, 0.4878], ["H", "8f", -0.001, 0.3086, 0.4173], ["H", "8f", 0.0437, 0.1109, 0.8726], ["H", "8f", 0.0626, 0.0159, 0.6363], ["H", "8f", 0.0632, 0.3439, 0.5695], ["H", "8f", 0.0978, 0.2152, 0.4234], ["Ce", "8f", 0.2202, 0.4076, 0.1707], ["C", "8f", 0.012, 0.0715, 0.5615], ["F", "8f", 0.0805, 0.4279, 0.1709], ["F", "8f", 0.1692, 0.1138, 0.2924], ["F", "8f", 0.1752, 0.1798, 0.9997], ["F", "8f", 0.1795, 0.2729, 0.7068], ["F", "8f", 0.1975, 0.4515, 0.4299]], "relaxed_in": "r²SCAN+rVV10", "starting_structure": "a measured one from the Crystallography Open Database"}, "ground_state": {"method": "r²SCAN+rVV10", "program": "our DFT code", "energy_above_hull_meV_per_atom": 97, "magnetic_order": "none"}, "run_times": {"this_property": ["Our DFT code, r²SCAN+rVV10 single point with density of states (52 atoms, 48 k-points, 567-point k-mesh for the density of states): 1.7 min on 16 vCPUs (AMD EPYC)."]}}